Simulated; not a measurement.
{"formula": "HfRu", "space_group": "Pm-3m", "property": "relaxed structure and ground state", "method": {"name": "LAK", "program": "VASP 6.6.1", "in_general": "The crystal is relaxed with density functional theory in VASP, a plane-wave PAW code, using LAK, a meta-GGA functional, with spin. DFT starts from a learned potential's guess (PET-MAD or PET-OMat) where that lies near the starting structure, and from the starting structure too where the guess goes far. A few collinear magnetic orders are tried wherever a moment survives, and the relaxation keeps the starting symmetry unless such an order lowers it. All this is at 0 K, for perfectly ordered crystals, without zero-point energy, spin–orbit coupling, a Hubbard U or long-range dispersion forces. VASP gives the energies, forces and stresses, and our own optimiser moves the atoms and the cell, with the stress corrected for the finite cutoff."}, "values": {"volume_Å3_per_atom": 17.51, "density_g_per_cm3": 13.25, "formation_energy_eV_per_atom": -0.935, "band_gap_eV": 0.0, "magnetic_order": "none"}, "structure": {"cell": {"a": 3.272}, "sites": [["Hf", "1a", 0, 0, 0], ["Ru", "1b", 0.5, 0.5, 0.5]], "relaxed_in": "LAK", "starting_structure": "a measured one from the Crystallography Open Database", "before_relaxation": {"space_group": "Pm-3m", "cell": {"a": 3.233}, "sites": [["Hf", "1a", 0, 0, 0], ["Ru", "1b", 0.5, 0.5, 0.5]]}}, "measured": ["Measured at an unlisted temperature: a = 3.233 Å (Moscow university chemistry bulletin 27, 96, 1972; COD 1538250). The relaxed volume is 3.7% larger."], "notes_on_the_results": {"notes": ["Relaxed HfRu: space group Pm-3m, 2 atoms in the primitive cell, 17.51 Å³ per atom, 13.25 g/cm³", "Neighbours: Hf has 8 Ru at 2.83 Å and 6 Hf at 3.27 Å. Ru has 8 Hf at 2.83 Å and 6 Ru at 3.27 Å.", "Formation energy: −0.935 eV per atom, from hcp Hf (space group P6_3/mmc) and hcp Ru (space group P6_3/mmc).", "Magnetism: no moments. No lower state came from starting with parallel spins. The first, coarse run had moments, which died in the relaxation.", "Band gap (LAK): none, so it is a metal. Its electrons could fill whole bands, but these overlap the next by at least 1.45 eV. The density of states at the Fermi level, averaged over about 0.1 eV, is 0.15 per eV per atom."]}, "run_times": {"this_calculation": ["VASP, LAK single point, 3 runs (2 atoms, light settings): from 23 s (128 k-points, spin-polarised) to 49 s (1,024 k-points, spin-polarised) on 4 vCPUs (AMD EPYC), summing to 98 s.", "The learned potential PET-OMat, finite-difference Hessian to precondition DFT's relaxation, 3 runs (2 atoms): 9 to 12 s each on 4 vCPUs (Intel Xeon), summing to 31 s.", "VASP, LAK relaxation, 3 runs (2 atoms, 3 steps): from 2.0 min (1,372 k-points, spin-polarised) to 2.3 min (3,456 k-points) on 4 vCPUs (AMD EPYC), summing to 6.6 min.", "VASP, LAK single point with band energies (2 atoms, 1,372 k-points, bands at 140 k-points): 72 s on 4 vCPUs (AMD EPYC).", "Together these used 40 vCPU-minutes."]}}